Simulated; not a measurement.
{"formula": "Na2Se", "space_group": "Fm-3m", "property": "orbital make-up of the electronic states", "method": {"name": "r²SCAN+rVV10, with Löwdin's projections of the states", "program": "our DFT code", "known_error": "In our tests on 61 crystals, our DFT code and VASP agreed within 0.05 eV on a centre and 1 point on a share nine times in ten, but another choice of orbitals often changes a share by 10 to 60% of itself, and typically moves a centre by 0.1 eV, or by 0.3 for an early metal's d and 0.7 for a metal's p."}, "notes": ["Our DFT code projects the states on free atoms' orbitals, made orthogonal by Löwdin's method, and our own script averages over energy, so counts and shares are approximate.", "A shell's centre is the mean energy of the middle 80% of its filled states, over all its element's atoms, and its marks are the means around their 10% and 90% points. Its count includes its share of the bonds, so a formally empty shell has one too.", "Energies are from the valence-band top, and states are counted down to −17 eV. A shell may have gaps between its marks, so its centre is a mean and needn't be a level. Weight in a distant band can pull a mark far out, and the centre too.", "The shares of the highest filled and the lowest empty state are means over any states that are degenerate with them. Those within 0.3 eV can differ, since a flatter band nearby can outweigh that state.", "These states are calculated without spin–orbit coupling, which would split Se 4p.", "The remaining notes are on the crystal's structure and ground state.", "The gap in r²SCAN+rVV10 is typically 20 to 30% too narrow, by our tests."], "caution": "Some of these results are doubtful; see the notes after them.", "structure": {"cell": {"a": 6.751}, "sites": [["Na", "8c", 0.25, 0.25, 0.25], ["Se", "4a", 0, 0, 0]], "relaxed_in": "r²SCAN+rVV10", "starting_structure": "a measured one from the Crystallography Open Database"}, "values": {"filled_shells": {"Se 4p": {"electrons_per_atom": 5.4, "centre_eV": -0.65, "lower_mark_eV": -1.4, "upper_mark_eV": -0.2}}, "shares_within_0.3_eV_of_the_valence_band_top_percent": {"Se 4p": 98, "the rest": 2}, "shares_within_0.3_eV_of_the_conduction_band_bottom_percent": {"Se 4p": 5, "the rest": 95}, "shares_of_the_highest_filled_state_percent": {"Se 4p": 99, "the rest": 1}, "shares_of_the_lowest_empty_state_percent": {"the rest": 100}}, "ground_state": {"method": "r²SCAN+rVV10", "program": "our DFT code", "energy_above_hull_meV_per_atom": 0, "magnetic_order": "none"}, "notes_on_the_results": {"notes": ["The rest of the states lies in shells that aren't named, such as most elements' outer s, or in no orbital, as between the atoms. At the conduction-band bottom it is so large that the named shells are a poor description. Most metals' empty p shells aren't projected on, so their neighbours' counts and shares take in part of that weight.", "The remaining notes are on the crystal's structure and ground state.", "Learned potentials relaxed some other structures of this formula and put them higher, and DFT didn't calculate them, so one may still be lower."]}, "run_times": {"this_property": ["Our DFT code, r²SCAN+rVV10 single point with density of states (3 atoms, 7×7×7 k-mesh, 14×14×14 k-mesh for the density of states): 7 s on 4 vCPUs (AMD EPYC)."]}}